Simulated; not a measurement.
{"formula": "Ca3Ag2Au", "space_group": "Cmmm", "property": "electric field gradients and quadrupole couplings", "method": {"name": "r²SCAN", "program": "dft", "known_error": "These runs use's own PAW data, which differ from the ground state's."}, "notes": ["The gradients are for atoms at rest. Vzz is the tensor's principal value of largest size. A coupling is the size of eQVzz/h, for the isotope's tabulated quadrupole moment Q (Stone, IAEA, INDC(NDS)-0833, 2021). A site's number counts its element's sites in the structure's order.", "Spin–orbit coupling is left out, which can move the gradients at and beside Au. In our tests it moved some heavy elements' by next to nothing, and Bi's in Bi₂Se₃ by over half."], "caution": "Some of these results are doubtful; see the notes after them.", "structure": {"cell": {"a": 5.171, "b": 15.603, "c": 3.644}, "sites": [["Ca", "2a", 0, 0, 0], ["Ca", "4i", 0, 0.3391, 0], ["Ag", "4j", 0, 0.1737, 0.5], ["Au", "2c", 0.5, 0, 0.5]], "relaxed_in": "r²SCAN", "starting_structure": "a calculated one from the Alexandria database"}, "values": {"sites": {"Ca1": {"Vzz_1e21_V_per_m2": 0.76, "asymmetry": 0.67, "isotope": "43Ca", "quadrupole_coupling_size_MHz": 0.753, "highest_NQR_line_MHz": 0.154}, "Ca2": {"Vzz_1e21_V_per_m2": -0.4, "asymmetry": 0.97, "isotope": "43Ca", "quadrupole_coupling_size_MHz": 0.393, "highest_NQR_line_MHz": 0.076}, "Ag": {"Vzz_1e21_V_per_m2": -0.8, "asymmetry": 0.58}, "Au": {"Vzz_1e21_V_per_m2": 2.37, "asymmetry": 0.85, "Vzz_axis": "along b", "isotope": "197Au", "quadrupole_coupling_size_MHz": 31.4, "highest_NQR_line_MHz": 17.5}}}, "ground_state": {"method": "r²SCAN", "program": "dft", "energy_above_hull_meV_per_atom": 31, "magnetic_order": "none"}, "notes_on_the_results": {"notes": ["At Au, a coarser mesh of k-points changes the gradient by 8%.", "By Löwdin's projections in the DFT code, Au's d orbitals hold 9.70 electrons, and dxy + dx²−y² − (dxz + dyz)/2 − dz² is 0.00, with z along the axis of Vzz. These counts move charge from anions to cations, so they compare only between sites with like neighbours, and to about 0.03 electron. A positive imbalance makes Vzz more positive, but uneven p orbitals, which aren't counted, often outweigh it.", "The gradient at Au is less sure than the known error says. Those of linear gold(I) were 11 to 38% too small, and those of square-planar gold(III) up to 1.9 mm/s off, most of all where the measured one is near zero.", "At Ca1, Ca2 and Ag, a coarser mesh of k-points may change the gradient by up to a quarter, or by 0.04 × 10²¹ V/m² where it is small.", "Where the asymmetry is near 1, Vzz's sign and axis say little."]}, "run_times": {"this_property": ["r²SCAN single point with electric field gradients (6 atoms, 2,688 k-points): 98 s on 4 vCPUs (Intel Xeon).", "r²SCAN single point with electric field gradients on a coarser k-mesh as a check (6 atoms, 1,152 k-points): 19 s on 4 vCPUs (Intel Xeon).", "r²SCAN single point (6 atoms, 640 k-points): 28 s on 4 vCPUs (AMD EPYC).", "Together these used 9.7 vCPU-minutes."]}}